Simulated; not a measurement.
{"formula": "BiGaF6", "space_group": "R-3", "property": "Bader charges", "method": {"name": "r²SCAN, with Bader's analysis of the density", "program": "our DFT code", "known_error": "In our tests on over 100 crystals, our DFT code's and VASP's mean charges of an element differed by 0.01 e in the median, and by about 0.3 e at most, in perchlorates, where our DFT code's match a calculation with all the electrons."}, "notes": ["A Bader charge is not an oxidation state: in a salt it's usually smaller, and in an alloy it also counts how the atoms share the space.", "Our own script averages the atoms' charges, and gives any maximum of the density on a bond between two like atoms of a non-metal or metalloid to those atoms.", "The values leave out spin–orbit coupling.", "The remaining notes are on the crystal's structure and ground state.", "Without spin–orbit coupling, the gap in r²SCAN of a compound of Pb, Bi or Po can be far wider than the real one, as it is in PbTe and Bi₂Te₃.", "With spin–orbit coupling a gap in r²SCAN is usually too narrow, so it needn't be nearer the real one than the gap without."], "structure": {"cell": {"a": 5.265, "c": 14.529}, "sites": [["Bi", "3a", 0, 0, 0], ["Ga", "3b", 0, 0, 0.5], ["F", "18f", 0.0048, 0.2946, 0.5758]], "relaxed_in": "r²SCAN", "starting_structure": "a calculated one from the Alexandria database"}, "values": {"mean_charges_e": {"Bi": 2.33, "Ga": 2.22, "F": -0.76}, "mean_basin_volumes_Å3": {"Bi": 17.5, "Ga": 6.4, "F": 15.4}}, "ground_state": {"method": "r²SCAN", "program": "our DFT code", "energy_above_hull_meV_per_atom": 40, "magnetic_order": "none"}, "run_times": {"this_property": ["Our DFT code, r²SCAN single point with Bader charges (8 atoms, 7×7×7 k-mesh): 9 s on 4 vCPUs (AMD EPYC)."]}}